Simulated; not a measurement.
{"formula": "Ca2Au3Al4Si2", "space_group": "Cmmm", "property": "electric field gradients and quadrupole couplings", "method": {"name": "r²SCAN", "program": "dft", "known_error": "These runs use's own PAW data, which differ from the ground state's."}, "notes": ["The gradients are for atoms at rest. Vzz is the tensor's principal value of largest size. A coupling is the size of eQVzz/h, for the isotope's tabulated quadrupole moment Q (Stone, IAEA, INDC(NDS)-0833, 2021). A site's number counts its element's sites in the structure's order.", "Spin–orbit coupling is left out, which can move the gradients at and beside Au. In our tests it moved some heavy elements' by next to nothing, and Bi's in Bi₂Se₃ by over half."], "caution": "Some of these results are doubtful; see the notes after them.", "structure": {"cell": {"a": 4.069, "b": 24.568, "c": 4.299}, "sites": [["Ca", "4i", 0, 0.1769, 0], ["Au", "2a", 0, 0, 0], ["Au", "4j", 0, 0.3754, 0.5], ["Al", "4i", 0, 0.4357, 0], ["Al", "4j", 0, 0.06, 0.5], ["Si", "4j", 0, 0.2759, 0.5]], "relaxed_in": "r²SCAN", "starting_structure": "a calculated one, made by putting other elements into a structure from the Materials Project or the Crystallography Open Database and relaxing it with the learned potential PET-OMat"}, "values": {"sites": {"Ca": {"Vzz_1e21_V_per_m2": 1.25, "asymmetry": 0.33, "isotope": "43Ca", "quadrupole_coupling_size_MHz": 1.23, "highest_NQR_line_MHz": 0.262}, "Au1": {"Vzz_1e21_V_per_m2": 6.29, "asymmetry": 0.23, "Vzz_axis": "along b", "isotope": "197Au", "quadrupole_coupling_size_MHz": 83.2, "highest_NQR_line_MHz": 42.0}, "Au2": {"Vzz_1e21_V_per_m2": -18.0, "asymmetry": 0.52, "Vzz_axis": "along b (towards a neighbouring Si)", "isotope": "197Au", "quadrupole_coupling_size_MHz": 238, "highest_NQR_line_MHz": 124}, "Al1": {"Vzz_1e21_V_per_m2": 0.7, "asymmetry": 0.02, "isotope": "27Al", "quadrupole_coupling_size_MHz": 2.47, "highest_NQR_line_MHz": 0.741}, "Al2": {"Vzz_1e21_V_per_m2": 1.07, "asymmetry": 0.19, "isotope": "27Al", "quadrupole_coupling_size_MHz": 3.78, "highest_NQR_line_MHz": 1.12}, "Si": {"Vzz_1e21_V_per_m2": 2.24, "asymmetry": 0.28}}}, "ground_state": {"method": "r²SCAN", "program": "dft", "energy_above_hull_meV_per_atom": 0, "magnetic_order": "none"}, "notes_on_the_results": {"notes": ["By Löwdin's projections in the DFT code, Au1's d orbitals hold 9.50 electrons, and dxy + dx²−y² − (dxz + dyz)/2 − dz² is 0.00, with z along the axis of Vzz; Au2's d orbitals hold 9.55 electrons, and dxy + dx²−y² − (dxz + dyz)/2 − dz² is +0.05, with z along the axis of Vzz. These counts move charge from anions to cations, so they compare only between sites with like neighbours, and to about 0.03 electron. A positive imbalance makes Vzz more positive, but uneven p orbitals, which aren't counted, often outweigh it.", "The gradient at Au1 and Au2 is less sure than the known error says. Those of linear gold(I) were 11 to 38% too small, and those of square-planar gold(III) up to 1.9 mm/s off, most of all where the measured one is near zero.", "At Ca, Al1, Al2 and Si, a coarser mesh of k-points may change the gradient by up to a quarter, or by 0.04 × 10²¹ V/m² where it is small."]}, "run_times": {"this_property": ["r²SCAN single point with electric field gradients (11 atoms, 880 k-points): 45 s on 4 vCPUs (Intel Xeon).", "r²SCAN single point with electric field gradients on a coarser k-mesh as a check (11 atoms, 480 k-points): 43 s on 4 vCPUs (Intel Xeon).", "r²SCAN single point (11 atoms, 480 k-points): 10 s on 16 vCPUs (AMD EPYC).", "Together these used 8.5 vCPU-minutes."]}}